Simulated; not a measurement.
{"formula": "Hf2Fe3Ir", "space_group": "P6_3/mmc", "property": "altermagnetism and spin splitting", "method": {"name": "r²SCAN", "program": "dft", "known_error": "Its classing of a given order agreed with a second analysis for all 137 antiferromagnets in our tests, so it is as sure as the calculated order and structure."}, "notes": ["The values leave out spin–orbit coupling.", "The remaining notes are on the crystal's structure and ground state.", "r²SCAN puts the magnetic metals Cr, Fe and Co too low in energy beside many of their compounds, so one that has been made can seem unstable, most of all where that element is among its competing phases.", "r²SCAN can give a metal moments that are too large, or that the real one lacks, and can choose the wrong order."], "values": {"is_altermagnet": false, "largest_spin_moment_within_a_sphere_μB": 2.44, "best_other_order_less_best_altermagnet_meV_per_magnetic_atom": -253}, "structure": {"cell": {"a": 4.951, "c": 8.391}, "sites": [["Hf", "4f", "1/3", "2/3", 0.0644], ["Fe", "6h", 0.8281, 0.6562, 0.25], ["Ir", "2a", 0, 0, 0]], "relaxed_in": "r²SCAN", "starting_structure": "a calculated one from the Alexandria database"}, "ground_state": {"method": "r²SCAN", "program": "dft", "energy_above_hull_meV_per_atom": 38, "magnetic_order": "antiferromagnetic"}, "notes_on_the_results": {"notes": ["In the calculated order, spins are parallel out to 4.29 Å, and opposed in all of the Fe–Fe pairs at 4.45 Å and in none at 4.95 Å. The real crystal's pattern can be another.", "It isn't an altermagnet, since an inversion takes one spin's atoms to the other's, which makes the two spins' bands the same at every k-point. Of the orders that were searched, the best altermagnet lies 253 meV per Fe higher. That compares the best order of each sort on the structure and k-points of the search's rougher runs, and so leaves out what each gains by relaxing."]}}